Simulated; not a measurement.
{"formula": "NaMo3O8", "space_group": "C2/m", "property": "refractive index and optical absorption", "method": {"name": "r²SCAN+U by independent particles, moved to HSE06's gap, without excitons, local fields, phonons or spin–orbit coupling", "program": "dft", "known_error": "We have no test on magnets, and in our tests on 54 other crystals with direct gaps over 1.2 eV, it missed the refractive index measured below the gap by 3% on average."}, "notes": ["In a magnet one shift for all transitions is crude, and those within an ion's own shell, which colour many such crystals, are missing.", "The onsets share the error of HSE06's gap. In our one test on a magnet of a 4d or 5d metal HSE06's gap was about 2 eV wider than the measured one, and in 44 magnetic insulators of 3d metals it missed by 0.7 eV on average.", "The remaining notes are on the crystal's structure and ground state.", "The gap in r²SCAN+U may be too narrow, but a U on Mo or W can also open a gap in a crystal that is really a metal.", "r²SCAN+U can choose the wrong magnetic order, or give one to a crystal that really has none."], "caution": "Some of these results are doubtful; see the notes after them.", "structure": {"cell": {"a": 9.092, "b": 5.892, "c": 6.847, "beta": 91.84}, "sites": [["Na", "2a", 0, 0, 0], ["Mo", "2c", 0, 0, 0.5], ["Mo", "4i", 0.3539, 0, 0.2595], ["O", "4i", 0.2237, 0, 0.4453], ["O", "4i", 0.2646, 0, 0.0354], ["O", "8j", 0.0328, 0.2491, 0.719]], "relaxed_in": "r²SCAN+U (U = 2.7 eV on Mo)", "starting_structure": "a calculated one from the Alexandria database"}, "values": {"refractive_index_at_long_wavelengths": 2.13, "electronic_permittivity": 4.55, "refractive_index_at_589_nm": 2.32, "refractive_index_at_589_nm_by_polarisation": {"at 16° from c": 2.23, "at 7° from b": 2.33, "at 16° from a": 2.39}, "birefringence_at_long_wavelengths": 0.049, "birefringence_at_589_nm": 0.164, "abbe_number": null, "onset_of_direct_absorption_at_1_per_μm_eV": 2.6, "onset_above_band_gap_eV": 0.29, "onset_of_direct_absorption_at_10_per_μm_eV": 2.72, "direct_absorption_at_589_nm_per_μm": 0, "efficiency_of_an_ideal_solar_cell_0.5_μm_thick_by_direct_absorption_percent": 9.9}, "ground_state": {"method": "r²SCAN+U", "program": "dft", "energy_above_hull_meV_per_atom": 19, "magnetic_order": "antiferromagnetic"}, "notes_on_the_results": {"notes": ["Every transition is moved down by 0.12 eV, which makes the least direct gap 2.31 eV, as in HSE06. That is also its band gap.", "The transition across r²SCAN+U's least direct gap is forbidden or nearly so: its Kane energy 2|p|²/m is under 0.01 eV. The first transition at that point whose mean Kane energy is 1 eV or more lies 2.66 eV higher.", "Some polarisation reaches 1 per μm at 2.56 eV, and at 2.66 eV all of them do, a spread of 0.10 eV. The first polarisation lies at 23° from a and the last at 23° from c, 85° apart.", "Up to 9 eV, the mean ε₂, smoothed by 0.1 eV, has peaks of 3.7 at 2.9 eV and 6.9 at 5.3 eV.", "The mean index rises by 0.3212 from 656 to 486 nm, for an Abbe number of 4.1, which doesn't count, since the crystal absorbs at or near those wavelengths.", "Sunlight (AM1.5G) offers 8.9 mA/cm² above the band gap of 2.31 eV, of which a film 500 nm thick on a mirror, with no reflection at its front, absorbs 5.4. With only the radiative loss of a perfect absorber with that gap, a film's efficiency would be 9.9%.", "HSE06 can hold up moments and open a false gap in a compound of a 4d or 5d metal that is really a metal, as many ruthenates and molybdates are."]}, "run_times": {"this_property": ["HSE06 single point with band energies (24 atoms, 24 k-points, bands at 4 k-points, spin-polarised): 78 s on 16 vCPUs (Intel Xeon).", "PBEsol+U single point (24 atoms, 12 k-points, spin-polarised): 14 s on 4 vCPUs (Intel Xeon).", "HSE06 single point (24 atoms, 24 k-points, spin-polarised): 50 s on 16 vCPUs (Intel Xeon).", "r²SCAN+U single point with independent-particle optics (24 atoms, 128 k-points, 206 bands, k·p interpolation between the k-points, spin-polarised): 2.2 min on 16 vCPUs (Intel Xeon).", "r²SCAN+U single point with independent-particle optics (24 atoms, 128 k-points, 1 k-point for the optics, 66 empty bands, spin-polarised): 50 s on 16 vCPUs (AMD EPYC).", "Together these used 83 vCPU-minutes."]}}